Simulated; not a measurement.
{"material": "amorphous SiO₂/largely crystalline HfO₂ with an oxide layer of 50% Be and 50% Y", "family": "dipole layers between amorphous silica and largely crystalline hafnia", "design": {"dopant": "Be", "codopant": "Y", "share": 50}, "added_cations_1e14_per_cm2": {"Be": 3.63, "Y": 3.63}, "method": "Learned potentials made this structure. NEP89 quenched the two films, and PET-MAD relaxed them, and then, with every mass set to 25 u, melted the middle of the stack at 5000 K, held it at 3200 K for 4.5 ps, cooled it to 1400 K in 9 ps and then to 100 K, and relaxed it. r²SCAN at 500 eV (PAW, Γ point, dipole correction) then relaxed it for up to 12 steps, towards 0.12 eV/Å. Atoms tagged 0 stayed where the potentials put them, and those tagged 2 moved as one body. The undoped stacks' and crystalline oxides' values were calculated beforehand in the DFT code, with the same PAW files. A threshold shift is the vacuum step of a blank, which is the same stack with a layer of HfO₂, less this stack's.", "check_against_measurements": "This method missed its check: for six elements, differences between mean shifts were 0.32 V off, where 0.25 was allowed and predicting no change gives 0.44. That supports a large change's direction, and not its size. The other quantities are unchecked. No measured shift was compared for Be. Measured with Y alone, in other stacks: −0.14 V for 0.1 nm of its oxide, and −0.22 V for 0.7 nm (Zheng et al., IEEE Transactions on Electron Devices, 2022).", "limits": "There is no silicon channel, gate metal or fixed charge, and the layer was put at the interface by hand. The potentials have no explicit long-range electrostatics. PET-MAD's energies favour large dipoles more than r²SCAN's do, so it probably exaggerates differences between layers. The slab's free faces can set its gap. The melt's height is fixed by an assumed volume for each oxide, which the added thickness mostly repeats.", "note": "This is one small glass. Its step scatters from glass to glass by 0.6 to 1.2 V, depending on the layer, so only the mean of many is a prediction. A state's shares are as the DFT code divides it among the atoms, and another division would give other shares.", "zero_of_the_shifts": "The blank only adds HfO₂ to HfO₂, which should shift nothing, yet its vacuum step lies 0.26 ± 0.05 V from that of the stack with no layer, for an unknown cause. So the zero of these shifts is unsure by about that much, and those from the blank were mostly more negative than the measured ones. This layer's mean shift is negative from the blank and positive from the stack with no layer, so the calculation doesn't show which way it moves a threshold.", "threshold_shift_of_all_cells_V": {"mean": -0.148, "standard_error": 0.07, "cells": 128, "mean_from_the_stack_with_no_layer": 0.117}, "r2SCAN": {"vacuum_step_hafnia_less_silica_eV": -1.419, "slab_gap_eV": 4.182, "highest_filled_state_shares": {"O": 0.95, "Si": 0.02, "Hf": 0.01, "Be": 0.01, "Y": 0.01}, "lowest_empty_state_shares": {"O": 0.4, "Si": 0.0, "Hf": 0.6, "Be": 0.0, "Y": 0.0}, "threshold_shift_V": -0.403, "largest_force_left_eV_per_angstrom": 0.192, "dopants": {"Be": {"effective_coordination_number": 3.27, "oxygen_bond_angstrom": 1.578, "share_of_its_oxygens_on_Si": 0.5, "share_of_its_oxygens_on_Hf": 0.42}, "Y": {"effective_coordination_number": 5.24, "oxygen_bond_angstrom": 2.252, "share_of_its_oxygens_on_Si": 0.35, "share_of_its_oxygens_on_Hf": 0.7}}, "Si_O_Si_bridges": 41, "oxygens_on_one_Si": 14, "O_O_bonds": 0}, "structure_from_the_learned_potentials": {"cell_angstrom": [10.5, 10.5, 28.0], "elements": "O O Si O O O O O O Si Si Si Si O O Si O Si O O O Si Si O O Si O O Si O O O O Si O Si Si O O Si O O O O O O O O Si O O O Si O O O O Si Si Si Si O Si Si O O O O O Si O O Hf O O Hf O Hf Hf O O O Hf Hf O O Hf O Hf O Hf O O O Hf O Hf O O O O O Hf O O O O O O O O O O O O O O O O Hf O O Hf Hf O O O Hf O O Hf Hf O O O Hf O O Hf Hf O Hf Hf Hf O O O Be Y O O Be Y Y Be O Y Be O O O O", "tags": "110010010100100011101110111010101001111001101001011001010110000100111010212121212121211122222212111112212222111211112111111211222211222212212122111111111111111111", "positions_angstrom": [[2.502, 7.249, 11.366], [4.281, 8.52, 9.794], [0.344, 5.976, 6.1], [9.718, 9.804, 5.289], [1.597, 6.213, 13.766], [4.152, 6.838, 7.787], [7.251, 0.693, 5.173], [6.21, 5.056, 10.674], [0.529, 8.757, 7.407], [6.205, 0.911, 10.552], [0.458, 9.596, 8.779], [3.5, 6.407, 6.36], [5.597, 3.78, 11.396], [6.832, 5.11, 6.65], [0.654, 3.058, 7.832], [5.507, 4.121, 6.518], [7.191, 0.094, 9.577], [9.993, 9.083, 11.534], [7.966, 5.772, 9.008], [6.113, 8.684, 7.793], [8.34, 6.015, 11.798], [4.321, 2.67, 9.089], [7.423, 6.123, 10.51], [4.323, 5.068, 5.903], [0.042, 7.615, 12.081], [2.929, 8.691, 10.714], [6.352, 8.076, 13.132], [5.189, 3.599, 8.026], [1.349, 2.041, 8.824], [5.562, 2.706, 5.646], [6.822, 7.693, 10.539], [8.28, 10.356, 7.376], [4.63, 0.268, 17.215], [6.818, 10.139, 8.059], [4.544, 0.043, 5.257], [0.458, 3.526, 11.442], [1.278, 6.528, 12.175], [5.973, 10.194, 11.666], [9.828, 9.173, 9.876], [5.759, 1.071, 5.81], [3.595, 9.379, 7.407], [5.484, 3.946, 12.962], [4.91, 1.253, 9.693], [9.48, 6.137, 7.03], [0.895, 5.111, 11.439], [8.721, 3.647, 7.38], [3.735, 7.748, 5.398], [1.81, 9.239, 9.676], [0.486, 8.895, 5.773], [2.932, 2.16, 8.454], [3.268, 9.722, 11.924], [1.92, 6.02, 6.578], [4.563, 8.34, 8.211], [9.478, 4.449, 14.43], [1.916, 9.595, 5.328], [4.27, 3.48, 10.507], [0.292, 7.362, 5.204], [6.916, 8.746, 11.764], [5.454, 8.577, 14.441], [8.717, 0.44, 5.905], [3.476, 9.358, 5.779], [0.119, 4.393, 5.621], [10.071, 3.192, 6.616], [8.718, 3.01, 14.685], [9.642, 1.796, 5.903], [0.574, 0.648, 8.403], [4.06, 1.384, 12.978], [1.245, 2.547, 10.353], [9.406, 3.286, 11.174], [8.234, 5.179, 7.517], [6.71, 2.381, 11.164], [5.866, 0.78, 7.406], [6.548, 5.83, 21.3], [10.138, 5.261, 19.068], [4.799, 6.943, 21.009], [6.332, 6.681, 16.896], [6.546, 4.456, 22.772], [4.878, 4.326, 18.726], [1.3, 3.166, 22.4], [6.555, 0.253, 19.187], [3.05, 4.457, 22.771], [4.227, 6.944, 17.057], [8.299, 8.416, 22.396], [2.875, 1.394, 17.164], [1.301, 9.671, 20.814], [1.274, 10.482, 17.092], [8.126, 4.398, 18.711], [3.017, 5.614, 19.087], [3.048, 5.83, 21.298], [3.048, 9.706, 22.772], [10.049, 0.583, 21.296], [10.049, 4.459, 22.773], [3.049, 2.016, 22.827], [6.549, 7.266, 22.825], [1.367, 9.293, 18.682], [1.3, 4.42, 20.817], [10.211, 6.682, 17.136], [9.93, 8.253, 18.445], [5.09, 10.131, 14.15], [2.236, 1.8, 15.276], [5.546, 4.746, 16.927], [8.297, 4.421, 20.818], [8.299, 3.166, 22.4], [1.714, 7.502, 17.235], [10.049, 2.018, 22.824], [3.048, 7.265, 22.823], [4.799, 1.694, 21.01], [10.049, 7.269, 22.824], [7.392, 3.152, 15.625], [8.324, 0.125, 17.094], [6.552, 8.308, 18.36], [8.297, 9.67, 20.812], [8.852, 2.725, 18.0], [10.051, 0.229, 19.167], [4.033, 7.788, 14.447], [2.932, 0.34, 19.141], [8.298, 6.945, 21.009], [5.03, 2.16, 15.506], [3.482, 4.797, 15.132], [2.846, 6.637, 15.451], [3.19, 8.335, 19.037], [6.457, 5.682, 19.194], [10.042, 1.296, 17.3], [6.548, 0.58, 21.3], [0.357, 10.252, 12.177], [1.08, 2.45, 17.942], [10.048, 9.709, 22.766], [1.3, 8.416, 22.396], [4.798, 9.668, 20.815], [1.3, 1.697, 21.01], [8.234, 9.466, 18.71], [1.453, 4.266, 18.606], [4.8, 4.418, 20.815], [6.55, 2.016, 22.826], [6.549, 9.707, 22.771], [4.799, 8.414, 22.399], [8.234, 2.285, 13.349], [8.298, 1.697, 21.009], [3.048, 0.58, 21.301], [5.473, 4.111, 14.96], [1.298, 6.946, 21.008], [4.853, 9.505, 18.727], [10.048, 5.831, 21.301], [4.8, 3.165, 22.398], [9.934, 2.173, 15.444], [3.382, 3.146, 18.121], [6.339, 8.355, 15.746], [8.285, 2.675, 11.926], [1.923, 0.916, 13.084], [8.437, 9.17, 12.066], [6.416, 3.076, 18.794], [4.519, 10.432, 12.593], [1.217, 3.785, 14.856], [6.6, 1.615, 17.149], [3.087, 7.044, 18.166], [1.088, 5.072, 16.766], [8.481, 6.384, 13.905], [4.73, 1.186, 14.358], [1.062, 2.926, 12.846], [8.258, 5.894, 17.325], [6.629, 5.841, 14.969], [9.74, 7.31, 15.425]]}, "structure_after_r2SCAN": {"cell_angstrom": [10.5, 10.5, 28.0], "elements": "O O Si O O O O O O Si Si Si Si O O Si O Si O O O Si Si O O Si O O Si O O O O Si O Si Si O O Si O O O O O O O O Si O O O Si O O O O Si Si Si Si O Si Si O O O O O Si O O Hf O O Hf O Hf Hf O O O Hf Hf O O Hf O Hf O Hf O O O Hf O Hf O O O O O Hf O O O O O O O O O O O O O O O O Hf O O Hf Hf O O O Hf O O Hf Hf O O O Hf O O Hf Hf O Hf Hf Hf O O O Be Y O O Be Y Y Be O Y Be O O O O", "tags": "110010010100100011101110111010101001111001101001011001010110000100111010212121212121211122222212111112212222111211112111111211222211222212212122111111111111111111", "positions_angstrom": [[2.435, 7.176, 11.225], [4.276, 8.498, 9.787], [0.344, 5.976, 6.1], [9.718, 9.804, 5.289], [1.358, 6.325, 13.553], [4.152, 6.838, 7.787], [7.251, 0.693, 5.173], [6.012, 5.121, 10.523], [0.529, 8.757, 7.407], [6.096, 0.902, 10.508], [0.458, 9.596, 8.779], [3.5, 6.407, 6.36], [5.454, 3.801, 11.212], [6.832, 5.11, 6.65], [0.654, 3.058, 7.832], [5.507, 4.121, 6.518], [7.135, 0.101, 9.58], [9.855, 9.036, 11.407], [7.95, 5.749, 8.998], [6.113, 8.684, 7.793], [8.159, 5.858, 11.759], [4.274, 2.618, 8.995], [7.308, 6.1, 10.445], [4.323, 5.068, 5.903], [-0.106, 7.527, 11.717], [2.9, 8.628, 10.663], [6.146, 7.964, 12.978], [5.189, 3.599, 8.026], [1.361, 2.014, 8.775], [5.562, 2.706, 5.646], [6.801, 7.686, 10.455], [8.28, 10.356, 7.376], [4.225, -0.403, 16.901], [6.818, 10.139, 8.059], [4.544, 0.043, 5.257], [0.366, 3.49, 11.31], [1.131, 6.504, 11.947], [5.903, 10.188, 11.642], [9.73, 9.222, 9.765], [5.759, 1.071, 5.81], [3.595, 9.379, 7.407], [5.313, 3.871, 12.772], [4.775, 1.183, 9.662], [9.48, 6.137, 7.03], [0.826, 5.055, 11.248], [8.721, 3.647, 7.38], [3.735, 7.748, 5.398], [1.785, 9.232, 9.664], [0.486, 8.895, 5.773], [2.913, 2.118, 8.31], [3.232, 9.654, 11.868], [1.92, 6.02, 6.578], [4.563, 8.34, 8.211], [9.034, 4.021, 14.396], [1.916, 9.595, 5.328], [4.11, 3.458, 10.379], [0.292, 7.362, 5.204], [6.824, 8.713, 11.707], [5.232, 8.325, 14.322], [8.717, 0.44, 5.905], [3.476, 9.358, 5.779], [0.119, 4.393, 5.621], [10.071, 3.192, 6.616], [8.275, 2.563, 14.384], [9.642, 1.796, 5.903], [0.574, 0.648, 8.403], [4.044, 1.311, 12.943], [1.283, 2.456, 10.338], [9.345, 3.239, 10.899], [8.234, 5.179, 7.517], [6.586, 2.455, 10.894], [5.866, 0.78, 7.406], [6.156, 5.308, 20.95], [9.758, 4.755, 18.756], [4.408, 6.421, 20.659], [5.969, 6.237, 16.718], [6.155, 3.935, 22.422], [4.489, 3.738, 18.422], [0.909, 2.644, 22.05], [6.16, -0.292, 18.816], [2.658, 3.935, 22.421], [3.988, 6.926, 17.041], [7.908, 7.894, 22.046], [2.583, 0.897, 16.84], [0.91, 9.15, 20.464], [0.923, 10.049, 16.749], [7.785, 3.878, 18.367], [2.64, 5.133, 18.71], [2.656, 5.308, 20.948], [2.657, 9.185, 22.422], [9.658, 0.061, 20.946], [9.657, 3.938, 22.423], [2.658, 1.494, 22.477], [6.158, 6.744, 22.475], [0.996, 8.85, 18.363], [0.909, 3.899, 20.466], [9.852, 6.234, 16.893], [9.582, 7.774, 18.194], [4.882, 9.913, 14.131], [1.961, 1.265, 14.879], [4.912, 4.458, 16.66], [7.906, 3.899, 20.467], [7.908, 2.644, 22.05], [1.396, 7.116, 16.942], [9.658, 1.496, 22.474], [2.657, 6.744, 22.473], [4.408, 1.173, 20.66], [9.658, 6.747, 22.474], [6.862, 2.568, 15.221], [7.984, -0.4, 16.741], [6.297, 7.742, 18.191], [7.906, 9.149, 20.462], [8.526, 2.221, 17.655], [9.692, -0.213, 18.817], [3.844, 7.498, 14.313], [2.498, -0.132, 18.786], [7.907, 6.424, 20.659], [4.421, 1.81, 15.638], [3.064, 4.505, 14.829], [2.509, 6.362, 15.164], [2.697, 7.838, 18.938], [6.081, 5.124, 18.853], [9.683, 0.761, 16.914], [6.157, 0.058, 20.95], [0.266, 10.151, 12.062], [0.715, 2.15, 17.162], [9.657, 9.187, 22.416], [0.909, 7.894, 22.046], [4.407, 9.146, 20.465], [0.909, 1.176, 20.659], [7.879, 8.982, 18.389], [1.095, 3.77, 18.28], [4.408, 3.897, 20.464], [6.158, 1.494, 22.476], [6.158, 9.185, 22.421], [4.408, 7.892, 22.048], [8.003, 2.041, 12.914], [7.907, 1.175, 20.658], [2.657, 0.058, 20.95], [5.003, 3.721, 14.736], [0.907, 6.424, 20.658], [4.454, 8.77, 18.348], [9.656, 5.31, 20.95], [4.408, 2.643, 22.048], [9.436, 1.616, 15.081], [2.913, 2.568, 18.048], [6.159, 7.936, 15.568], [8.17, 2.639, 11.58], [1.849, 0.91, 12.654], [8.333, 9.136, 12.014], [6.055, 2.56, 18.349], [4.48, 10.352, 12.555], [0.715, 3.172, 14.901], [6.212, 0.991, 16.856], [2.69, 6.634, 17.956], [0.76, 4.72, 16.52], [8.056, 5.981, 13.872], [4.292, 0.895, 14.387], [0.829, 2.895, 12.753], [7.909, 5.387, 17.008], [6.18, 5.4, 14.805], [9.395, 6.947, 15.221]]}, "run_times": ["melt and quench of 2 cells with the learned potential PET-MAD, 64 runs (162 atoms): 2,547 to 5,842 s each on 4 vCPUs (AMD EPYC, Intel Xeon).", "r²SCAN relaxation, 128 runs (162 atoms): 96 to 943 s each on 16 vCPUs (AMD EPYC, Intel Xeon).", "HSE06 single point, 4 runs (162 atoms): 410 to 901 s each on 16 vCPUs (AMD EPYC, Intel Xeon)."]}